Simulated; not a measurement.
{"formula": "V2SnC", "space_group": "R-3m", "property": "Bader charges", "method": {"name": "r²SCAN, with Bader's analysis of the density", "program": "our DFT code", "known_error": "In our tests on over 100 crystals, our DFT code's and VASP's mean charges of an element differed by 0.01 e in the median, and by about 0.3 e at most, in perchlorates, where our DFT code's match a calculation with all the electrons."}, "notes": ["A Bader charge is not an oxidation state: in a salt it's usually smaller, and in an alloy it also counts how the atoms share the space.", "Our own script averages the atoms' charges, and gives any maximum of the density on a bond between two like atoms of a non-metal or metalloid to those atoms.", "Electrons between the atoms, as in an electride, count as an atom's unless the density has a maximum there.", "The values leave out spin–orbit coupling.", "The remaining notes are on the crystal's structure and ground state.", "r²SCAN puts grey tin, the reference for Sn, about 0.1 eV per atom too far below white tin, the metal (against the real difference in Mehl et al., arXiv:2010.07168). So a metal's formation energy can be about 0.1 eV too high for each Sn atom, as our fit to measured intermetallics also finds, with a wide scatter. That changes its energy above the hull only where elemental Sn is a competing phase.", "r²SCAN can give a metal moments that are too large, or that the real one lacks, and can choose the wrong order."], "caution": "The crystal's structure or ground state is in some doubt; see the notes after the results.", "values": {"mean_charges_e": {"V": 1.22, "Sn": -0.57, "C": -1.88}, "mean_basin_volumes_Å3": {"V": 9.9, "Sn": 23.5, "C": 11.8}}, "structure": {"cell": {"a": 3.099, "c": 19.867}, "sites": [["V", "6c", 0, 0, 0.2168], ["Sn", "3a", 0, 0, 0], ["C", "3b", 0, 0, 0.5]], "relaxed_in": "r²SCAN", "starting_structure": "a calculated one from the Alexandria database"}, "ground_state": {"method": "r²SCAN", "program": "our DFT code", "energy_above_hull_meV_per_atom": 58, "magnetic_order": "antiferromagnetic"}, "notes_on_the_results": {"notes": ["The remaining notes are on the crystal's structure and ground state.", "The crystal's relaxation began in space group C2/m with 4 atoms in the primitive cell, and ended within 0.03 Å of the higher symmetry of space group R-3m.", "Another structure of this formula, one built by analogy with a form of Nb₂SnC, in space group P6_3/mmc, lies 13 meV per atom below the crystal."]}, "run_times": {"this_property": ["Our DFT code, r²SCAN single point with Bader charges (8 atoms, 768 k-points, spin-polarised): 27 s on 16 vCPUs (Intel Xeon)."]}}